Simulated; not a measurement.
{"formula": "SrCa2SnO", "space_group": "P4/mmm", "property": "plasma frequency and Fermi velocity", "method": {"name": "r²SCAN", "program": "The DFT code and BoltzTraP2 26.3.1", "known_error": "In our tests on 28 metals, its plasma frequencies missed the measured ones by 13% in the median and were mostly too high, most of all in the magnets Fe and FeSn, at 1.7 and 2.6 times the measured."}, "caution": "Some of these results are doubtful; see the notes after them.", "structure": {"cell": {"a": 4.885, "c": 5.039}, "sites": [["Sr", "1a", 0, 0, 0], ["Ca", "2e", 0, 0.5, 0.5], ["Sn", "1c", 0.5, 0.5, 0], ["O", "1b", 0, 0, 0.5]], "relaxed_in": "r²SCAN", "starting_structure": "a calculated one, made by putting other elements into a structure from the Materials Project or the Crystallography Open Database and relaxing it with the learned potential PET-OMat"}, "values": {"plasma_frequency_eV": null, "rms_fermi_velocity_1e5_m_per_s": null, "resistivity_times_mean_free_path_1e-16_ohm_m2": null}, "ground_state": {"method": "r²SCAN", "program": "dft", "energy_above_hull_meV_per_atom": 29, "magnetic_order": "none"}, "notes_on_the_results": {"notes": ["BoltzTraP2 interpolated the bands from 15120 irreducible k-points. The sums over the Fermi surface are at 300 K, without spin–orbit coupling. The plasma frequency is Drude's, unscreened. All electrons are taken to have one mean free path λ, which isn't calculated. Correlations that make electrons heavier are left out. The figures below failed a check, so they are only a guide, and aren't given as values.", "The plasma frequency is 0.37 eV in the ab plane and 0.21 along c, with a root mean square of 0.33. The root-mean-square velocity is 4.82 × 10⁵ m/s. On their own k-mesh, these sums have 0.004 states per eV and atom at the Fermi level.", "The resistivity times λ is 2000 × 10⁻¹⁶ Ω m² in the ab plane and 4400 along c, with a harmonic mean of 2400. A product of over 999 isn't given as a value, since it is only rough, and the k-mesh's noise can make it far too low.", "With under 0.02 states per eV and atom at the Fermi level the sums are unsure, since the k-meshes may miss or misjudge such small pockets of carriers.", "These figures aren't settled: between the two densest k-meshes that were used, the lowest, the middle and the highest plasma frequency differ by 0.00, 0.03 and 0.03 eV, and their root mean square by 7%.", "The remaining notes are on the crystal's structure and ground state.", "The ground state's bands, in r²SCAN, touch or overlap only slightly, and that functional can close a real gap."]}, "run_times": {"this_property": ["r²SCAN single point with band energies, 8 runs (5 atoms, 360 k-points): from 7 s to 15 s (both of those: bands at 320 k-points) on 4 vCPUs (AMD EPYC), summing to 1.7 min.", "r²SCAN single point with band energies, 11 runs (5 atoms, 360 k-points): from 6 s (bands at 405 k-points) to 23 s (bands at 3,024 k-points) on 16 vCPUs (AMD EPYC), summing to 3.0 min.", "BoltzTraP2, band interpolation and Boltzmann transport, 5 runs (5 atoms, 5 bands): from 5 s (70 irreducible k-points) to 78 s (2,730 irreducible k-points) on 4 vCPUs (AMD EPYC), summing to 1.8 min.", "BoltzTraP2, band interpolation and Boltzmann transport, 2 runs (5 atoms, 5 bands): 4.0 min (7,410 irreducible k-points) and 22 min (15,120 irreducible k-points) on 32 vCPUs (Intel Xeon).", "Together these used 15 vCPU-hours."]}}